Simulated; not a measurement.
{"formula": "Ca2IrPt3Sn4", "space_group": "P-4m2", "property": "Mössbauer parameters", "of": {"nucleus": "119Sn"}, "method": {"name": "r²SCAN", "program": "dft", "known_error": "In our tests its isomer shifts missed 27 measured ones by 0.12 mm/s on average, and its splittings were typically a quarter off, and too large for tin(II)."}, "notes": ["The parameters are for atoms at rest. Velocities are for the γ ray of 23.87 keV. The splitting has the sign of eQVzz, for the excited level's tabulated quadrupole moment Q of −132 mb (Stone, IAEA, INDC(NDS)-0833, 2021). A site's number counts its element's sites in the structure's order.", "The isomer shift is against CaSnO₃ or SnO₂, from the density at the nucleus by a straight line that is fitted to the measured shifts of 27 sites. How well it ranks similar crystals hasn't been tested.", "Spin–orbit coupling is left out, which can move the gradients at and beside Ir, Pt and Sn. In our tests it moved some heavy elements' by next to nothing, and Bi's in Bi₂Se₃ by over half.", "Where the asymmetry is near 1, the signs and Vzz's axis say little."], "structure": {"cell": {"a": 4.378, "c": 11.346}, "sites": [["Ca", "2g", 0, 0.5, 0.2462], ["Ir", "1a", 0, 0, 0], ["Pt", "1b", 0.5, 0.5, 0], ["Pt", "2g", 0, 0.5, 0.6381], ["Sn", "1c", 0.5, 0.5, 0.5], ["Sn", "1d", 0, 0, 0.5], ["Sn", "2g", 0, 0.5, 0.8677]], "relaxed_in": "r²SCAN", "starting_structure": "a calculated one from the Alexandria database"}, "values": {"sites": {"Sn1": {"isomer_shift_mm_per_s": 1.61, "quadrupole_splitting_mm_per_s": 0.85, "Vzz_1e21_V_per_m2": -10.3, "asymmetry": 0, "Vzz_axis": "along c"}, "Sn2": {"isomer_shift_mm_per_s": 1.61, "quadrupole_splitting_mm_per_s": 0.85, "Vzz_1e21_V_per_m2": -10.2, "asymmetry": 0, "Vzz_axis": "along c"}, "Sn3": {"isomer_shift_mm_per_s": 1.56, "quadrupole_splitting_mm_per_s": 0.75, "Vzz_1e21_V_per_m2": -7.93, "asymmetry": 0.93, "Vzz_axis": "along c (towards a neighbouring Pt)"}}, "mean_isomer_shift_mm_per_s": 1.59}, "ground_state": {"method": "r²SCAN", "program": "dft", "energy_above_hull_meV_per_atom": 59, "magnetic_order": "none"}, "notes_on_the_results": {"notes": ["By Löwdin's projections, Sn1's valence shell holds 1.37 s and 2.81 p electrons, of which the p orbital along the axis of Vzz holds 1.09 electrons, and the two across it 0.86 each on average; Sn2's valence shell holds 1.37 s and 2.81 p electrons, of which the p orbital along the axis of Vzz holds 1.09 electrons, and the two across it 0.86 each on average; Sn3's valence shell holds 1.41 s and 2.94 p electrons, of which the p orbital along the axis of Vzz holds 1.01 electrons, and the two across it 0.97 each on average. These counts move charge from anions to cations, so they compare only between sites with like neighbours, and to about 0.03 electron. In our tests such counts followed large changes of a gradient, but not always those of about 10%. In a few test crystals an s electron was worth about +3.6 mm/s of shift, and a p electron −0.4."]}, "run_times": {"this_property": ["r²SCAN single point with electric field gradients, 2 runs (10 atoms): 10 s (864 k-points) and 14 s (1,690 k-points) on 16 vCPUs (AMD EPYC).", "r²SCAN single point (10 atoms, 384 k-points): 95 s on 4 vCPUs (Intel Xeon).", "Together these used 13 vCPU-minutes."]}}